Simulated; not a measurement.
{"formula": "BiMg2GaO6", "space_group": "R3", "property": "Seebeck coefficient against doping and temperature", "of": {"carriers": "electrons"}, "method": {"name": "Boltzmann equation at a constant relaxation time, on HSE06's bands with spin–orbit coupling, as our own script fitted them to its levels and r²SCAN's", "program": "The DFT code and BoltzTraP2 26.3.1", "known_error": "In our only tests with gaps over 1 eV in r²SCAN, on three oxides and TiCoSb, whose gaps reach 2.2 eV, it fell short of all 14 measured coefficients, typically by a third."}, "notes": ["BoltzTraP2 interpolated the bands from 182 k-points that symmetry leaves distinct, and misses further points near the edges by about 3 meV.", "Each mass is that of one parabolic band with as many electrons and the same conductivity or Seebeck coefficient.", "The values without an axis are for grains of all orientations side by side.", "While one sign of carrier conducts, the coefficient depends on how the relaxation time changes with energy, and not on its length. The second set of values has scattering in proportion to the density of states, which in doped crystals missed measurements by more, nearly always falling short, and sometimes had the wrong sign.", "The highest power factor is sought among the dopings of 10¹⁷ to 10²¹ per cm³ that give the coefficient the carriers' own sign, and leave the Fermi level within 0.5 eV of the gap.", "Doping only moves the Fermi level in the static crystal's bands, which is crude at 10²¹ per cm³. Phonon drag and polarons are left out, and whether the crystal can be so doped or so heated isn't calculated.", "The remaining notes are on the crystal's structure and ground state.", "The gap in r²SCAN is typically 20 to 30% too narrow, by our tests."], "caution": "Some of these results are doubtful; see the notes after them.", "values": {"net_doping_per_cm3": [1e+18, 1e+19, 1e+20, 1e+21], "seebeck_coefficient_microvolt_per_K": {"300 K": [-367, -180, -54, null], "600 K": [-458, -264, -102, null], "900 K": [-514, -318, -142, null]}, "seebeck_coefficient_with_scattering_by_density_of_states_microvolt_per_K": {"300 K": [-315, -136, -28, null], "600 K": [-404, -212, -60, null], "900 K": [-456, -261, -90, null]}, "seebeck_coefficient_by_axis_microvolt_per_K": {"a": {"300 K": [-366, -180, -53, null], "600 K": [-458, -264, -101, null], "900 K": [-513, -317, -140, null]}, "c": {"300 K": [-367, -181, -54, null], "600 K": [-459, -266, -104, null], "900 K": [-516, -320, -144, null]}}, "conductivity_over_relaxation_time_1e18_per_ohm_m_s": {"300 K": [0.073, 0.72, 6.3, null], "600 K": [0.068, 0.67, 6.1, null], "900 K": [0.064, 0.63, 5.8, null]}, "conductivity_over_relaxation_time_by_axis_1e18_per_ohm_m_s": {"a": {"300 K": [0.071, 0.69, 6.1, null], "600 K": [0.066, 0.65, 5.9, null], "900 K": [0.062, 0.61, 5.6, null]}, "c": {"300 K": [0.077, 0.76, 6.8, null], "600 K": [0.072, 0.72, 6.6, null], "900 K": [0.068, 0.68, 6.3, null]}}, "fermi_level_above_the_conduction_band_bottom_eV": {"300 K": [-0.04, 0.03, 0.19, null], "600 K": [-0.15, -0.02, 0.18, null], "900 K": [-0.27, -0.08, 0.15, null]}, "conductivity_mass_in_electron_masses": {"300 K": [0.39, 0.39, 0.45, null], "600 K": [0.41, 0.42, 0.46, null], "900 K": [0.44, 0.45, 0.48, null]}, "seebeck_mass_in_electron_masses": {"300 K": [0.37, 0.37, 0.39, null], "600 K": [0.38, 0.38, 0.4, null], "900 K": [0.39, 0.39, 0.4, null]}, "highest_power_factor_over_relaxation_time_1e10_W_per_m_K2_s": {"300 K": 2.5, "600 K": 6.6, "900 K": 12}, "doping_at_that_power_factor_per_cm3": {"300 K": 2e+19, "600 K": 6e+19, "900 K": 1e+20}, "seebeck_coefficient_at_that_power_factor_microvolt_per_K": {"300 K": -132, "600 K": -136, "900 K": -139}, "gap_of_these_bands_eV": 2.72}, "structure": {"cell": {"a": 5.212, "c": 13.942}, "sites": [["Bi", "3a", 0, 0, 0], ["Mg", "3a", 0, 0, 0.2085], ["Mg", "3a", 0, 0, 0.7103], ["Ga", "3a", 0, 0, 0.4981], ["O", "9b", 0.0134, 0.6989, 0.1052], ["O", "9b", 0.0416, 0.3741, 0.2682]], "relaxed_in": "r²SCAN", "starting_structure": "a calculated one from the Alexandria database"}, "ground_state": {"method": "r²SCAN", "program": "dft", "energy_above_hull_meV_per_atom": 36, "magnetic_order": "none"}, "notes_on_the_results": {"notes": ["The bands are r²SCAN's, corrected by a fit to HSE06's own levels at 44 k-points. Near the edges the fit misses a point that is left out of it by about 7 meV, on average.", "The bands have a gap of 2.72 eV, against a gap of 1.86 eV in r²SCAN with spin–orbit coupling.", "Within 0.3 eV of their bottom, the conduction bands have minima at Γ (one valley).", "A null Seebeck coefficient at one doping is where the Fermi level would lie over 0.5 eV beyond the gap, which wasn't calculated."]}, "run_times": {"this_property": ["r²SCAN+SOC single point with band energies, 6 runs (10 atoms, 98 k-points): from 7 s (bands at 10 k-points) to 25 s (bands at 140 k-points) on 16 vCPUs (Intel Xeon), summing to 70 s.", "Gaussian-process model of a hybrid's correction to the bands, 3 runs: 2 to 3 s each on 4 vCPUs (AMD EPYC), summing to 7 s.", "HSE06+SOC single point with band energies, 2 runs (10 atoms, 50 k-points, light settings): 2.7 min (bands at 19 k-points) and 3.6 min (bands at 15 k-points) on 16 vCPUs (Intel Xeon).", "BoltzTraP2, band interpolation and Boltzmann transport (10 atoms, 20 bands, 182 irreducible k-points): 11 s on 4 vCPUs (AMD EPYC).", "BoltzTraP2, band interpolation and search for valleys (10 atoms, 20 bands, 182 irreducible k-points): 5 s on 4 vCPUs (AMD EPYC).", "Together these used 2.0 vCPU-hours."]}}